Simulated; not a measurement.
{"formula": "C8H7KO2S", "space_group": "P2_1/c", "property": "point defect", "of": {"defect": "K vacancy"}, "method": {"name": "r²SCAN+rVV10 supercell at one k-point, searched from several starting structures in PBEsol, corrected for its size, and set against HSE06's band edges", "program": "VASP 6.6.1, with our DFT code for the band edges and the permittivity, and pydefect 0.10.1 for the correction"}, "notes": ["Charges from +3 to −1 were calculated, in a supercell of 152 atoms whose images lie 10.7 Å apart. There, at one mean-value k-point, away from Γ, VASP relaxed eight defect structures with PBEsol, and then, with r²SCAN+rVV10, the best at each charge that the defect held. A relaxation stops, often at its first step in the second functional, once it is predicted to gain under 4 meV more in the first or 8 meV in the second, and that gain is counted. One that runs out of steps may have up to 50 meV left. The size correction (after Kumagai and Oba) uses a static permittivity of 3.7 to 4.2 by axis.", "The remaining notes are on the crystal's structure and ground state.", "The gap in r²SCAN+rVV10 is typically 20 to 30% too narrow, by our tests."], "caution": "Some of these results are doubtful; see the notes after them.", "values": {"stable_charges": null, "transition_levels": null, "formation_energy_with_fermi_level_at_valence_band_top_eV": null, "formation_energy_with_fermi_level_in_mid_gap_eV": null}, "structure": {"cell": {"a": 14.976, "b": 6.944, "c": 8.187, "beta": 99.66}, "sites": [["K", "4e", 0.0609, 0.1117, 0.3023], ["H", "4e", 0.2411, 0.1126, 0.1519], ["H", "4e", 0.2604, 0.6414, 0.42], ["H", "4e", 0.3334, 0.5395, 0.7331], ["H", "4e", 0.3361, 0.2119, 0.2863], ["H", "4e", 0.4288, 0.6117, 0.4808], ["H", "4e", 0.4285, 0.0721, 0.4807], ["H", "4e", 0.5116, 0.504, 0.2582], ["C", "4e", 0.1495, 0.5791, 0.1306], ["C", "4e", 0.2508, 0.5606, 0.1667], ["C", "4e", 0.2933, 0.0852, 0.2587], ["C", "4e", 0.2983, 0.5967, 0.3246], ["C", "4e", 0.2979, 0.0017, 0.5421], ["C", "4e", 0.3923, 0.5782, 0.3583], ["C", "4e", 0.3918, 0.0221, 0.5756], ["C", "4e", 0.4385, 0.5195, 0.2335], ["O", "4e", 0.1034, 0.0613, 0.6615], ["O", "4e", 0.2465, 0.0426, 0.3929], ["S", "4e", 0.1057, 0.7093, 0.5422]], "relaxed_in": "r²SCAN+rVV10", "starting_structure": "a measured one from the Crystallography Open Database"}, "ground_state": {"method": "r²SCAN+rVV10", "program": "our DFT code", "energy_above_hull_meV_per_atom": 198, "magnetic_order": "none"}, "notes_on_the_results": {"notes": ["The band edges are HSE06's, by our DFT code, 4.3 eV apart. Aligned by the mean electrostatic potential, HSE06's valence-band top lies 0.44 eV below r²SCAN+rVV10's, and its conduction-band bottom 0.45 eV above r²SCAN+rVV10's, whose gap is 3.42 eV with the supercell's settings. Unless it is said below, a deep level stays put while those edges move, so its depth changes by that edge's shift.", "The defect's levels aren't settled, since at a charge of +1 a run didn't finish or didn't settle.", "The study goes on without counting those runs of the defect, so none of the numbers below is settled. That leaves no calculated state at a charge of +1, though one there may be stable. It may lie far lower, so any formation energy below may be far too high, and any charge beyond those that were calculated is a guess. As the Fermi level rises through the gap, the defect's charge goes from 0 to −1. (0/−1) lies 0.47 eV above the valence-band top and 3.84 eV below the conduction-band bottom. At a charge of 0 the hole has a wide orbital made of the band's own states, so that hole's energy is counted from the valence-band top, and moves with it from r²SCAN to HSE06.", "At a charge of 0, with one unpaired electron and 50% of the atoms' spin on four S, its 4 nearest O (at first 2.67 to 2.92 Å away) move by up to 0.2 Å outwards and 0.1 Å inwards, its nearest C (at first 3.09 Å away) moves about 0.05 Å outwards, its nearest H (at first 3.15 Å away) moves about 0.2 Å inwards, and its 2 nearest S (at first 3.23 Å away) move about 0.05 Å outwards. At a charge of −1, its 4 nearest O (at first 2.67 to 2.92 Å away) move by up to 0.2 Å outwards and 0.1 Å inwards, its nearest C (at first 3.09 Å away) moves about 0.05 Å outwards, its nearest H (at first 3.15 Å away) moves about 0.2 Å inwards, and its 2 nearest S (at first 3.23 Å away) move about 0.1 Å outwards.", "Formation energy, not settled: 0.86 eV with the Fermi level in mid-gap (2.54 eV at the valence-band top and −1.30 eV at the conduction-band bottom), with a chemical potential, counted from the element at 0 K, of −2.38 eV for K, in equilibrium with elemental C, solid CH₄ from the Materials Project, solid KSH from the Materials Project and solid K₂S₅ from the Materials Project. By these energies the crystal can't form from H₂ and O₂ at 1000 K and 1 bar (−0.71 eV for H and −1.10 eV for O), so, of the growths that its competing phases allow, the one that needs the least of those gases is taken, whether or not it is the best. Under the conditions that favour it least, it costs 0.24 eV more. Where the energy is below zero, the defect would form until it had moved the Fermi level. These energies put the crystal 198 meV per atom above its competing phases of other formulas, so it is taken as level with them, which narrows the chemical potentials' range or fixes them.", "At a charge of 0 the defect can capture an electron from the conduction-band bottom, which frees 3.84 eV. Its luminescence isn't settled, since its levels aren't, so these numbers are only for information. The atoms then move, by 1.3 amu^½ Å in mass-weighted distance, and give 0.18 eV to phonons, so the emission peaks at 3.67 eV. Of that relaxation, 0.13 eV is the correction for the cell's size, mostly for the ions' polarisation beyond it. The motion and its forces are only those within the cell. They relax too little within the cell for the phonons' energy to be told from noise, but by a classical estimate the band is 0.23 eV wide at half its height at 300 K. As it came, that energy is 76 meV, for a Huang–Rhys factor of 2.3, which is only for information. The two states' parabolas cross 18.8 eV up, which is the classical barrier to capture without light. Any error in HSE06's gap passes into these energies.", "At a charge of +1 at least one starting structure didn't settle, or rearranged the whole cell, and is left out.", "The remaining notes are on the crystal's structure and ground state.", "Its volume ends 6% smaller than in the measured structure from which it began. The calculation leaves out thermal and zero-point expansion."], "on_the_method": {"known_error": "This sort of defect wasn't checked systematically, but donors' levels deeper than 0.1 eV were 0.4 eV from measured ones on average, and anion vacancies' 0.6 eV; formation energies were 0.5 eV off for Schottky and Frenkel pairs, nearly all in halides, and a like calculation of neutral oxygen vacancies was 0.8 eV off."}}, "run_times": {"this_property": ["Our DFT code, r²SCAN single point, 2 runs (76 atoms): 9 s (12 k-points) and 20 s (48 k-points) on 16 vCPUs (AMD EPYC).", "Our DFT code, r²SCAN single point with band energies, 4 runs (76 atoms): from 10 s (24 k-points, bands at 4 k-points) to 27 s (12 k-points, bands at 44 k-points) on 16 vCPUs, summing to 70 s.", "Our DFT code, HSE06 single point with band energies (76 atoms, 9 k-points, bands at 4 k-points): 2.1 min on 32 vCPUs (AMD EPYC).", "Our DFT code, r²SCAN DFPT Γ-point phonons, permittivity and Born charges with their ground state (76 atoms, 12 k-points, further k-points of its own for the field's response): 3.1 min on 16 vCPUs (AMD EPYC).", "pydefect, finite-size charge corrections, 8 runs: 2 to 3 s each on 4 vCPUs, summing to 19 s.", "Its runs, timed or not, include those on the perfect crystal, and any on an element, but not those behind its hull of competing phases."]}}